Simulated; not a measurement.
{"formula": "BiIn2AlS6", "space_group": "C2/c", "property": "Bader charges", "method": {"name": "r²SCAN+rVV10, with Bader's analysis of the density", "program": "our DFT code", "known_error": "In our tests on over 100 crystals, our DFT code's and VASP's mean charges of an element differed by 0.01 e in the median, and by about 0.3 e at most, in perchlorates, where our DFT code's match a calculation with all the electrons."}, "notes": ["Sites are numbered by element in the order of the structure's list, and are given only where an element's atoms differ by 0.05 e or more.", "A Bader charge is not an oxidation state: in a salt it's usually smaller, and in an alloy it also counts how the atoms share the space.", "Our own script averages the atoms' charges, and gives any maximum of the density on a bond between two like atoms of a non-metal or metalloid to those atoms.", "The values leave out spin–orbit coupling.", "The remaining notes are on the crystal's structure and ground state.", "Without spin–orbit coupling, the gap in r²SCAN+rVV10 of a compound of Pb, Bi or Po can be far wider than the real one, as it is in PbTe and Bi₂Te₃.", "With spin–orbit coupling a gap in r²SCAN+rVV10 is usually too narrow, so it needn't be nearer the real one than the gap without."], "structure": {"cell": {"a": 11.967, "b": 13.047, "c": 6.923, "beta": 112.37}, "sites": [["Bi", "4e", 0, 0.0997, 0.25], ["In", "8f", 0.1203, 0.4139, 0.1543], ["Al", "4e", 0, 0.8246, 0.25], ["S", "8f", 0.1269, 0.2312, 0.0651], ["S", "8f", 0.1204, 0.4116, 0.5161], ["S", "8f", 0.1297, 0.0676, 0.6777]], "relaxed_in": "r²SCAN+rVV10", "starting_structure": "a calculated one from the Alexandria database"}, "values": {"mean_charges_e": {"Bi": 1.42, "In": 1.4, "Al": 2.33, "S": -1.09}, "charges_of_unlike_sites_e": {"S1": -1.16, "S2": -0.94, "S3": -1.17}, "mean_basin_volumes_Å3": {"Bi": 23.2, "In": 17.5, "Al": 5.7, "S": 30.9}}, "ground_state": {"method": "r²SCAN+rVV10", "program": "our DFT code", "energy_above_hull_meV_per_atom": 86, "magnetic_order": "none"}, "run_times": {"this_property": ["Our DFT code, r²SCAN+rVV10 single point with Bader charges (20 atoms, 90 k-points): 18 s on 16 vCPUs (AMD EPYC)."]}}